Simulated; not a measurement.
{"formula": "Zr(PO4)F", "space_group": "C2/c", "property": "point defect", "of": {"defect": "interstitial Zr"}, "method": {"name": "HSE06 supercell at one k-point, with the atoms held where r²SCAN left them after a search in PBEsol, and corrected for its size, with a higher spin's energy counted from its closed shell's by a second code", "program": "VASP 6.6.1, with our DFT code for the band gap and the permittivities, our DFT code for the energy of a higher spin against its closed shell, and pydefect 0.10.1 for the correction", "known_error": "This sort of defect wasn't checked systematically, but donors' levels deeper than 0.1 eV were 0.3 eV from measured ones on average, and anion vacancies' 0.5 eV. None of those checks against measurement had a state whose energy was counted from its closed shell's by a second code, as one is here."}, "notes": ["Charges from +4 to 0 were calculated, in a supercell of 70 atoms whose images lie 10.7 Å apart. There, at one mean-value k-point, away from Γ, VASP relaxed twelve defect structures with PBEsol, and then, with r²SCAN, the best at each charge that the defect held. A relaxation stops, often at its first step in the second functional, once it is predicted to gain under 4 meV more in the first or 8 meV in the second, and that gain is counted. One that runs out of steps may have up to 50 meV left. The size correction (after Kumagai and Oba) uses a static permittivity of 7.9 to 10.6 by axis.", "VASP then ran HSE06 on five of the defect's structures and on the perfect cell, with the atoms held. Those are the states that were stable in r²SCAN or might become so, with any other spin that lay lowest in PBEsol but that neither of the two could hold, and the hybrid hasn't tested any other charge. The valence-band top is the perfect cell's highest level, moved by r²SCAN's step from its k-point to the true top, and the gap of 6.1 eV is HSE06's by our DFT code.", "The remaining notes are on the crystal's structure and ground state.", "The gap in r²SCAN is typically 20 to 30% too narrow, by our tests."], "caution": "Some of these results are doubtful; see the notes after them.", "values": {"host_band_gap_eV": 6.13, "stable_charges": [4, 3, 2, 1, 0], "further_charges_may_be_stable": true, "transition_levels": [{"charges": "+4/+3", "above_valence_band_eV": 3.09, "below_conduction_band_eV": 3.05}, {"charges": "+3/+2", "above_valence_band_eV": 3.38, "below_conduction_band_eV": 2.75}, {"charges": "+2/+1", "above_valence_band_eV": 4.86, "below_conduction_band_eV": 1.28}, {"charges": "+1/0", "above_valence_band_eV": 5.52, "below_conduction_band_eV": 0.61}]}, "structure": {"cell": {"a": 7.717, "b": 7.373, "c": 7.715, "beta": 117.81}, "sites": [["Zr", "4c", 0.25, 0.25, 0], ["P", "4e", 0, 0.1303, 0.25], ["O", "8f", 0.0978, 0.2494, 0.1585], ["O", "8f", 0.1553, 0.0084, 0.408], ["F", "4e", 0, 0.6632, 0.25]], "relaxed_in": "r²SCAN", "starting_structure": "a guess, made by putting other elements into another crystal's structure, and relaxing or resizing it with learned potentials"}, "ground_state": {"method": "r²SCAN", "program": "our DFT code", "energy_above_hull_meV_per_atom": 7, "magnetic_order": "none"}, "notes_on_the_results": {"notes": ["As the Fermi level rises through the gap, the defect's charge goes from +4 to +3, then +2, then +1, then 0. (+4/+3) lies 3.09 eV above the valence-band top and 3.05 eV below the conduction-band bottom. (+3/+2) lies 3.38 eV above the valence-band top and 2.75 eV below the conduction-band bottom. (+2/+1) lies 4.86 eV above the valence-band top and 1.28 eV below the conduction-band bottom. (+1/0) lies 5.52 eV above the valence-band top and 0.61 eV below the conduction-band bottom. No negative state was found to be stable in the gap.", "At a charge of +4, it has 5 O at 2.08 to 2.24 Å and 2 F at 2.14 to 2.22 Å, and one O atom has moved 0.9 Å towards it. At a charge of +3, with one unpaired electron and 67% of the atoms' spin on one Zr, it has 5 O at 2.15 to 2.32 Å and 2 F at 2.20 to 2.29 Å, and one O atom has moved 0.9 Å towards it. At a charge of +2, it has 4 O at 2.16 to 2.20 Å and 2 F at 2.22 Å. At a charge of +1, with one unpaired electron and 74% of the atoms' spin on one Zr, it has 4 O at 2.20 to 2.25 Å and 2 F at 2.27 Å. At a charge of 0, with two unpaired electrons and 78% of the atoms' spin on three Zr, it has 4 O at 2.18 to 2.24 Å and 2 F at 2.25 Å.", "Where a closed shell's last filled and first empty orbitals lay close in energy and were at least partly localised, our DFT code relaxed it in r²SCAN both without spin and as a triplet. For the charge of 0, where they lay 0.47 eV apart, the triplet was then relaxed in VASP too, and there it lies 0.05 eV lower than the closed shell, and so takes its place. So the spin at 0 is unsure in r²SCAN. Our DFT code then ran HSE06 on both spins, each held at its own structure in r²SCAN. The higher spin's energy is VASP's for the closed shell plus our DFT code's difference, and its atoms' spins are our DFT code's, by Hirshfeld's partition. In HSE06 the triplet at 0 is 0.26 eV lower than the closed shell, and takes its place. No state with opposed spins and no net moment was sought.", "Where Zr has a partly filled d or f shell, its levels are less sure, since its structures and spins come from semilocal functionals, and a hybrid too can misplace such a shell. No run was made at a negative charge, since the search stops where PBEsol shows no level of the defect's own for more electrons, so such a state isn't ruled out.", "Each charge's spin was chosen at a k-point that splits degenerate levels, and in PBEsol unless another came close there or a triplet was run as above, so a higher one may be the true one. Only its likeliest places were calculated, so a lower one may have been missed. Only the nearest neighbours are listed, so longer bonds may be left out.", "HSE06 often makes so wide a gap too narrow, by a few tenths of an eV or, in the widest, by over 2 eV, so levels may lie further from one edge or both than is given, and one just inside the true gap may be missed."]}, "run_times": {"this_property": ["Our DFT code, r²SCAN single point (14 atoms, 45 k-points): 8 s on 4 vCPUs (Intel Xeon).", "Our DFT code, HSE06 single point with band energies (14 atoms, 45 k-points, bands at 5 k-points): 53 s on 16 vCPUs (Intel Xeon).", "Our DFT code, r²SCAN single point with band energies (14 atoms, 96 k-points, bands at 4 k-points): 11 s on 4 vCPUs (Intel Xeon).", "Our DFT code, r²SCAN DFPT Γ-point phonons, permittivity and Born charges with their ground state (14 atoms, 45 k-points, further k-points of its own for the field's response): 35 s on 16 vCPUs (Intel Xeon).", "pydefect, finite-size charge corrections, 18 runs: 2 to 3 s each on 4 vCPUs, summing to 43 s.", "Our DFT code, r²SCAN relaxation of a supercell's atoms, to compare its spins, 2 runs (71 atoms, 1 k-point): 2.1 min (3 steps) and 4.7 min (spin-polarised, 4 steps) on 4 vCPUs (Intel Xeon).", "Our DFT code, HSE06 single point of a supercell, to compare its spins, 2 runs (71 atoms, 1 k-point): 2.7 min and 5.0 min (spin-polarised) on 4 vCPUs (Intel Xeon).", "Its runs, timed or not, include those on the perfect crystal, and the semilocal search for the defect's structures."]}}